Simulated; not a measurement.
{"formula": "MgTiO3", "space_group": "R-3", "property": "the optical frequencies, with the atoms that move in each", "method": {"name": "lattice dynamics at Γ, starting from the crystal as relaxed in vdW-DF-cx", "program": "VASP 6.6.1", "run_in": "vdW-DF-cx", "as_run": ["VASP calculated the vibrations at Γ from displacements in vdW-DF-cx, for the relaxed crystal."], "in_general": "The harmonic frequencies at the zone centre of the primitive cell are calculated in the ground state's own method and magnetic order, for a metal or an insulator. They leave out the longitudinal shift, anharmonicity and the rest of the zone, so they can't show that a crystal is stable. Against 15 or more crystals' measurements, r²SCAN's and HSE06's highest frequency was typically 2 or 3% off, more if soft. Our DFT code gives the force constants, or VASP the forces on displaced atoms, from which our own scripts take them. The scripts impose the crystal's symmetry and the acoustic sum rule, and find the modes."}, "notes": ["VASP calculated the vibrations at Γ from displacements in vdW-DF-cx, for the relaxed crystal."], "structure": {"cell": {"a": 5.063, "c": 13.893}, "sites": [["Mg", "6c", 0, 0, 0.1447], ["Ti", "6c", 0, 0, 0.3558], ["O", "18f", 0.0175, 0.3723, 0.9201]], "relaxed_in": "vdW-DF-cx", "starting_structure": "a measured one from the Crystallography Open Database"}, "values": {"lowest_optical_vibration_at_Γ_in_cm⁻¹": 221, "highest_vibration_at_Γ_without_the_longitudinal_shift_in_cm⁻¹": 699}, "notes_on_the_results": {"notes": ["Optical vibrations at Γ in cm⁻¹, each with the element that has the largest share of its kinetic energy: 221 (75% Ti), 263 (×2, 43% O), 276 (×2, 87% O), 296 (70% Mg), 297 (58% O), 315 (×2, 50% Ti), 319 (×2, 53% Mg), 346 (×2, 56% Mg), 384 (95% O), 400 (47% O), 434 (×2, 92% O), 477 (×2, 64% O), 482 (98% O), 497 (63% O), 543 (×2, 85% O), 637 (×2, 84% O), 696 (93% O), 699 (98% O). In a polar crystal these are the transverse frequencies.", "Each element's frequency in cm⁻¹, if one of its atoms moved in every primitive cell, all in step, with the other atoms held, as a root mean square over sites and directions: Mg 316, Ti 348 and O 461. The root mean square of all the frequencies at Γ, with the three acoustic ones as zero, is 414 cm⁻¹."]}, "run_times": {"this_calculation": ["VASP, vdW-DF-cx forces in one displaced cell for Γ phonons, 10 runs (10 atoms, 98 k-points): 1.8 to 4.8 min each on 16 vCPUs, summing to 28 min."]}}